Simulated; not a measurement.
{"formula": "Ba2LuRuO6", "space_group": "Fm-3m", "property": "lattice thermal conductivity", "of": {"temperature_K": 600}, "method": {"name": "the phonons' Boltzmann equation with three-phonon, four-phonon and isotope scattering but none by spins, and wave-like tunnelling between branches, on forces from r²SCAN", "program": "The DFT code, phono3py 4.13 and FourPhonon 1.3, with our own scripts for the force constants", "known_error": "In our test of r²SCAN near 300 K on 44 crystals that are bonded in three dimensions, it lay typically 13% above single crystals' measured values and 50% above polycrystals', and one in ten was off by a factor of 2. None of those was a metal or a magnet, or held hydrogen."}, "notes": ["The conductivity is a mean over directions, for the perfect lattice as it is at 0 K, whether or not that survives to this temperature.", "The force constants were fitted to the forces in 26 randomly displaced supercells, with Born charges found by perturbation theory with PBEsol+U, on the crystal as relaxed in that, with a U of 3.5 eV on Ru.", "The strongest bonds set the cubic forces' share, which says little of a loosely held atom.", "The carriers' medians are weighted by the heat that each mode carries, and that of the free path needn't be the product of the other two. These medians follow whichever modes still carry the heat, so more scattering can raise them.", "Branches are counted from the lowest at each wavevector.", "The phonons' mesh has 729 wavevectors, and a listed mode's share of the heat is that of all its equivalent wavevectors together. The modes nearest Γ also stand for the longer waves that the mesh misses, so their shares, and those of the lowest frequencies, depend on the mesh. The four-phonon rates are sampled at random, so the lifetime and share of a mode that is scattered mostly that way can be far off.", "Tunnelling between branches is in the conductivity, and is left out of the shares of the heat and of the medians.", "The heat capacity and the diffusivity too are the vibrations' alone.", "Wavevectors q are in the reciprocal axes of the conventional cell.", "The remaining notes are on the crystal's structure and ground state.", "r²SCAN can choose the wrong magnetic order, or give one to a crystal that really has none."], "caution": "The crystal's structure or ground state is in some doubt; see the notes after the results.", "structure": {"cell": {"a": 8.281}, "sites": [["Ba", "8c", 0.25, 0.25, 0.25], ["Lu", "4a", 0, 0, 0], ["Ru", "4b", 0.5, 0.5, 0.5], ["O", "24e", 0.2633, 0, 0]], "relaxed_in": "r²SCAN", "starting_structure": "a measured one from the Crystallography Open Database"}, "values": {"conductivity_W_per_m_K": 3.6, "isotopically_pure_conductivity_W_per_m_K": 3.6, "conductivity_in_100_nm_grains_W_per_m_K": 2.9, "frequency_below_which_heat_is_carried_in_100_nm_grains_cm-1": {"50%": 97, "90%": 221}, "percent_of_heat_by_the_lowest_three_branches_in_100_nm_grains": 49, "lattice_thermal_diffusivity_mm2_per_s": 1.3, "isochoric_heat_capacity_MJ_per_m3_K": 2.76, "heat_carriers": {"median_free_path_nm": 12, "median_speed_km_per_s": 2.8, "median_lifetime_ps": 5.4, "percent_of_heat_capacity_that_carries_half_the_heat": 1.2}, "frequency_below_which_heat_is_carried_cm-1": {"50%": 71, "90%": 188}, "percent_of_heat_by_frequency_cm-1": {"0 to 50": 32, "50 to 100": 28, "100 to 150": 20, "150 to 200": 10, "200 to 250": 2, "250 to 300": 2, "over 300": 5}, "percent_of_heat_by_branch": {"1": 18, "2": 17, "3": 24, "4": 1, "5": 1, "6": 1, "7 to 30": 38}, "modes_that_carry_the_most_heat": [{"branch": 3, "at": "q = (1/9, 1/9, 1/9)", "equivalent_wavevectors": 8, "frequency_cm-1": 45, "speed_km_per_s": 5.5, "lifetime_ps": 18, "percent_of_heat": 10.1}, {"branch": 3, "at": "q = (2/9, 0, 0)", "equivalent_wavevectors": 6, "frequency_cm-1": 55, "speed_km_per_s": 5.6, "lifetime_ps": 14, "percent_of_heat": 5.3}, {"branch": 1, "at": "q = (1/9, 1/9, 1/9)", "equivalent_wavevectors": 8, "frequency_cm-1": 28, "speed_km_per_s": 3.4, "lifetime_ps": 22, "percent_of_heat": 4.4}, {"branch": 2, "at": "q = (1/9, 1/9, 1/9)", "equivalent_wavevectors": 8, "frequency_cm-1": 28, "speed_km_per_s": 3.4, "lifetime_ps": 22, "percent_of_heat": 4.4}, {"branch": 3, "at": "q = (1/3, 1/9, 1/9)", "equivalent_wavevectors": 24, "frequency_cm-1": 83, "speed_km_per_s": 4.3, "lifetime_ps": 5.9, "percent_of_heat": 4.2}, {"branch": 3, "at": "q = (2/9, 2/9, 0)", "equivalent_wavevectors": 12, "frequency_cm-1": 72, "speed_km_per_s": 4.9, "lifetime_ps": 6.7, "percent_of_heat": 3.3}, {"branch": 2, "at": "q = (1/3, 1/9, 1/9)", "equivalent_wavevectors": 24, "frequency_cm-1": 48, "speed_km_per_s": 2.8, "lifetime_ps": 8.8, "percent_of_heat": 2.5}, {"branch": 1, "at": "q = (2/9, 0, 0)", "equivalent_wavevectors": 6, "frequency_cm-1": 28, "speed_km_per_s": 3.0, "lifetime_ps": 23, "percent_of_heat": 2.5}], "heat_capacity_weighted_anharmonic_linewidth_percent_of_frequency": 3.8, "cubic_forces_at_classical_thermal_displacements_percent_of_harmonic": 22, "four_phonon_percent_of_heat_carrying_phonons_scattering": 20, "tunnelling_percent_of_conductivity": 10}, "ground_state": {"method": "r²SCAN", "program": "dft", "energy_above_hull_meV_per_atom": 0, "magnetic_order": "antiferromagnetic"}, "notes_on_the_results": {"notes": ["The forces are those of the antiferromagnetic state that was calculated, at 0 K. Its spins then have less symmetry than the crystal, so the fit averages the force constants over their domains, and misses the harmonic forces by 1.7%. Heat that the spins carry is left out, and so is their scattering of phonons. That scattering would lower the lattice's part, above all where the spins are disordered. In our test at 300 K, MnF₂, MnO and MnTe, and NiO and Fe₂O₃ with a U, came out at 0.7 to 1.4 times their measured conductivities, but Cr₂O₃ at 3.4 times.", "The conductivity would be 27% higher without four-phonon scattering, and unchanged in the relaxation-time approximation.", "Our own correction for the longest sound waves, which phono3py's mesh samples poorly, gives 13% of the conductivity.", "The grains' walls are taken to scatter every phonon. The conductivity in grains includes 0.36 W/(m K) of tunnelling, which was calculated again with the walls' scattering added to the modes' widths.", "Tunnelling isn't calculated again for the mean values without four-phonon scattering and with one isotope of each element, but is held at 0.36 W/(m K).", "By the fitted force constants, the lowest optical mode at Γ is 99 cm⁻¹, with 100% of its kinetic energy on O; and the lowest mode of the waves that double the cell, at L, is 83 cm⁻¹, moving the atoms mostly across the wavevector, with 77% of its kinetic energy on Ba and 21% on Lu. A mode can be low because its atoms are heavy, so these shares needn't show which atom is held most loosely.", "A separate calculation of its harmonic spectrum, by frozen waves, found no imaginary mode at its own wavevectors.", "The remaining notes are on the crystal's structure and ground state.", "Without a U, the gap in r²SCAN of a compound with moments on an open d shell can be several times too narrow.", "The ground state leaves out spin–orbit coupling, which is strong on Ru, and can change or remove the moments, and with them the order and any gap."]}, "run_times": {"this_property": ["Drawing of randomly displaced supercells: 1 s on 4 vCPUs (AMD EPYC).", "r²SCAN single point, 30 runs (spin-polarised): from 21 s (80 atoms, 4 k-points) to 1.7 min (100 atoms, 12 k-points) on 16 vCPUs, summing to 24 min.", "PBEsol+U single point, 2 runs (20 atoms, spin-polarised): 13 s (36 k-points) and 32 s (150 k-points) on 4 vCPUs (AMD EPYC).", "PBEsol+U single point (20 atoms, 256 k-points, spin-polarised): 14 s on 16 vCPUs (AMD EPYC).", "PBEsol+U relaxation (20 atoms, 64 k-points, spin-polarised, 5 steps): 11 s on 16 vCPUs (AMD EPYC).", "PBEsol+U single point with band energies (20 atoms, 150 k-points, bands at 68 k-points, spin-polarised): 20 s on 16 vCPUs (AMD EPYC).", "PBEsol+U single point with band energies (20 atoms, 150 k-points, bands at 12 k-points, spin-polarised): 33 s on 4 vCPUs (AMD EPYC).", "PBEsol+U DFPT permittivity and Born charges with their ground state (20 atoms, 96 k-points, further k-points of its own for the field's response, spin-polarised): 64 s on 16 vCPUs (AMD EPYC).", "phono3py and FourPhonon, phonon Boltzmann transport with three-phonon scattering and randomly sampled four-phonon processes, after a fit of force constants to given forces (10 atoms, 729 three-phonon q-points): 52 s on 16 vCPUs (Intel Xeon).", "Together these used 7.2 vCPU-hours."]}}